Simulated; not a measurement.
{"material": "amorphous Si₉₅Mg₅ oxide", "nominal_atomic_percent": {"Mg": 1.69, "O": 66.1, "Si": 32.2}, "how_its_cells_were_made": "The learned potential PET-MAD-S 1.6 cooled 6 melts of about 100 atoms (starting temperature 4000 to 4500 K) at 88 to 99 K/ps, with its pressure corrected to DFT's, to 45% of their starting temperature, and then to 300 K in a few ps. VASP, in r²SCAN+rVV10 without spin, then relaxed each glass's atoms and volume at 0 K. Springs kept the hot anions from pairing. So fast a quench leaves more disorder than a real glass has, and the composition may really crystallise or unmix.", "cell": "Number 1 of 6. One cell's values scatter about the glass's.", "atoms_in_the_cell": {"Mg": 2, "O": 66, "Si": 32}, "structure": {"method": "A learned potential's quench, last relaxed in r²SCAN+rVV10 by our DFT code.", "cubic_cell_side_angstrom": 11.336, "positions_angstrom": {"Mg": [[2.38, 3.68, 8.91], [11.02, 1.67, 7.84]], "O": [[9.25, 0.84, 1.24], [6.78, 0.79, 8.15], [8.06, 5.99, 6.02], [2.81, 5.77, 1.01], [2.28, 4.24, 5.47], [2.81, 1.6, 0.25], [7.33, 10.27, 3.86], [0.57, 0.47, 1.14], [7.54, 0.44, 10.6], [7.6, 10.0, 1.24], [6.72, 2.97, 3.33], [5.85, 10.13, 9.36], [7.93, 5.78, 1.43], [1.56, 2.57, 7.43], [3.2, 1.86, 5.36], [4.73, 6.33, 10.6], [5.28, 6.28, 1.8], [11.27, 8.79, 9.77], [7.27, 5.4, 10.3], [6.83, 5.64, 3.78], [5.0, 2.82, 1.12], [8.62, 1.27, 3.98], [3.94, 3.49, 7.38], [3.73, 3.54, 10.19], [3.46, 6.36, 6.54], [3.41, 8.72, 5.64], [4.79, 8.38, 7.75], [10.82, 7.96, 3.68], [4.76, 1.32, 3.34], [9.12, 2.09, 7.64], [10.25, 5.56, 4.44], [0.14, 4.01, 9.26], [9.56, 4.51, 11.1], [2.94, 10.64, 1.41], [5.07, 1.22, 10.27], [9.31, 9.85, 8.44], [6.99, 1.96, 5.86], [10.76, 2.14, 10.8], [3.14, 10.88, 4.39], [5.45, 5.51, 8.32], [0.59, 6.74, 11.24], [5.17, 9.66, 2.45], [10.01, 10.4, 3.98], [6.68, 0.96, 1.68], [1.23, 6.58, 5.05], [8.72, 3.66, 4.98], [8.56, 10.97, 6.07], [5.7, 7.25, 5.54], [1.36, 5.46, 7.58], [7.15, 7.94, 2.68], [10.22, 4.74, 6.93], [3.75, 8.2, 0.79], [0.64, 5.93, 2.48], [0.75, 4.21, 0.48], [9.85, 8.77, 6.06], [2.71, 8.69, 3.13], [0.96, 9.55, 5.07], [2.22, 1.44, 2.85], [10.62, 6.47, 8.89], [7.27, 9.02, 7.22], [9.33, 7.13, 10.98], [6.65, 7.66, 9.38], [5.76, 4.63, 5.89], [6.68, 3.31, 8.0], [10.23, 10.89, 10.65], [0.2, 11.25, 8.39]], "Si": [[7.71, 2.49, 4.52], [3.33, 1.07, 3.98], [6.02, 6.2, 9.66], [8.51, 5.75, 11.27], [9.29, 5.0, 5.61], [10.78, 7.35, 10.25], [10.92, 3.72, 10.81], [6.27, 0.35, 9.6], [6.79, 6.41, 2.38], [2.49, 9.44, 4.56], [10.67, 10.24, 9.24], [8.75, 9.62, 6.96], [1.2, 5.7, 0.99], [5.77, 2.09, 2.35], [4.37, 7.69, 6.37], [6.18, 8.87, 8.42], [10.56, 0.74, 0.31], [2.71, 2.96, 6.37], [10.75, 9.18, 4.73], [4.14, 6.63, 0.72], [6.78, 9.49, 2.55], [2.07, 5.71, 6.11], [7.8, 0.22, 0.83], [7.55, 2.02, 7.42], [11.17, 5.2, 8.12], [2.14, 0.71, 1.4], [0.09, 6.48, 3.88], [6.58, 5.91, 5.33], [5.46, 4.17, 7.42], [3.66, 9.31, 1.95], [4.19, 2.34, 11.09], [8.6, 11.07, 4.45]]}}, "density": {"method": "The volume that VASP's r²SCAN+rVV10 gave after the learned potential's quench.", "known_error": "It was 4% from the measured density (root mean square) in 45 oxide glasses and dense films.", "g_per_cm3": 2.28}, "thermal_conductivity": {"method": "Calculated by the harmonic theory of Allen and Feldman, in r²SCAN+rVV10 without spin, by our plane-wave PAW DFT code. That relaxed the cell's atoms again at its volume, to 0.003 eV/Å, and found its force constants by perturbation theory, at 500 eV and Γ. They were interpolated to 4×4×4 wavevectors, with the long-ranged forces of the Born charges. A mode's diffusivity sums its couplings to the others by the heat flux, and we gave that sum's delta function a Gaussian's standard deviation of 1.5 meV, which is four spacings of the lower half of the modes. The modes have Bose–Einstein statistics, and the structure is frozen at every temperature. Anharmonicity, the long free paths of sound waves, any electrons' heat and a film's interfaces are left out.", "known_error": "It usually reads low, and it failed its check on films. For about 55 bulk oxide glasses at room temperature, it gave a median 0.8 of the measured value, and 0.65 to 1.1 for eight in ten. About a quarter of those were measured as diffusivities, which we multiplied by our own heat capacities. For 19 oxide and nitride films the median was 0.8 too, but that range was 0.5 to 1.6, and it predicted the changes between one laboratory's films no better than assuming none. In–Zn and In–Ga–Zn oxides read 0.45 to 0.75, and no oxide of Hf or Zr could be checked. Other temperatures are nearly unchecked, and the cold values can be much lower still, as Si₃N₄'s was at 100 K.", "at_300_k_w_per_m_k": 1.06, "along_x_y_and_z_at_300_k_w_per_m_k": [1.13, 0.926, 1.14], "by_temperature_w_per_m_k": {"100 K": 0.545, "150 K": 0.748, "200 K": 0.888, "250 K": 0.988, "300 K": 1.06, "400 K": 1.17, "500 K": 1.23, "600 K": 1.27}}, "dielectric_response": {"method": "Perturbation theory in r²SCAN+rVV10 by our DFT code, on a shifted 2×2×2 mesh, with the ions' part from the harmonic modes at Γ. One soft mode can dominate that part in a cell.", "known_error": "These weren't themselves checked against measurements. In 356 oxide cells both constants were a median 2% above those of a method in VASP, whose static constant erred by about 25% against measured oxides. That one was 1.6 to 1.8 times too high for five of nine films with much La or Zr, and only 0.4 to 0.6 of the four highest measured constants, those of Nb₂O₅, SrTa₂O₆, LaLuO₃ and a bismuth borate.", "electronic_dielectric_constant": 2.19, "static_dielectric_constant": 4.27, "mean_born_charges_e": {"Mg": 2.01, "O": -1.64, "Si": 3.25}}, "run_times": ["r²SCAN+rVV10 relaxation, perturbation theory with a field and Allen–Feldman sums in our DFT code (100 atoms): 447 s on 16 vCPUs (AMD EPYC)."]}